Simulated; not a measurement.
{"formula": "Sc2Pd9Pt", "space_group": "P4/mmm", "property": "electric field gradients and quadrupole couplings", "method": {"name": "r²SCAN", "program": "our DFT code", "known_error": "These runs use's own PAW data, which differ from the ground state's."}, "notes": ["The gradients are for atoms at rest. Vzz is the tensor's principal value of largest size. A coupling is the size of eQVzz/h, for the isotope's tabulated quadrupole moment Q (Stone, IAEA, INDC(NDS)-0833, 2021). A site's number counts its element's sites in the structure's order.", "Spin–orbit coupling is left out, which can move the gradients at and beside Pt. In our tests it moved some heavy elements' by next to nothing, and Bi's in Bi₂Se₃ by over half.", "We haven't compared a gradient at Pt with measurement, so the known error doesn't cover it."], "caution": "Some of these results are doubtful; see the notes after them.", "structure": {"cell": {"a": 3.936, "c": 11.968}, "sites": [["Sc", "2g", 0, 0, 0.3319], ["Pd", "1c", 0.5, 0.5, 0], ["Pd", "2e", 0, 0.5, 0.5], ["Pd", "2h", 0.5, 0.5, 0.3328], ["Pd", "4i", 0, 0.5, 0.1661], ["Pt", "1a", 0, 0, 0]], "relaxed_in": "r²SCAN", "starting_structure": "a calculated one from the Alexandria database"}, "values": {"sites": {"Sc": {"Vzz_1e21_V_per_m2": -0.19, "asymmetry": 0.0, "isotope": "45Sc", "quadrupole_coupling_size_MHz": 1.04, "highest_NQR_line_MHz": 0.222}, "Pd1": {"Vzz_1e21_V_per_m2": -1.42, "asymmetry": 0.0, "isotope": "105Pd", "quadrupole_coupling_size_MHz": 22.6, "highest_NQR_line_MHz": 6.77}, "Pd2": {"Vzz_1e21_V_per_m2": -9.01, "asymmetry": 0.13, "isotope": "105Pd", "quadrupole_coupling_size_MHz": 144, "highest_NQR_line_MHz": 43.0}, "Pd3": {"Vzz_1e21_V_per_m2": -9.23, "asymmetry": 0.0, "isotope": "105Pd", "quadrupole_coupling_size_MHz": 147, "highest_NQR_line_MHz": 44.2}, "Pd4": {"Vzz_1e21_V_per_m2": -3.26, "asymmetry": 0.56, "isotope": "105Pd", "quadrupole_coupling_size_MHz": 52.1, "highest_NQR_line_MHz": 14.8}, "Pt": {"Vzz_1e21_V_per_m2": -8.23, "asymmetry": 0.0, "Vzz_axis": "along c"}}}, "ground_state": {"method": "r²SCAN", "program": "our DFT code", "energy_above_hull_meV_per_atom": 42, "magnetic_order": "none"}, "notes_on_the_results": {"notes": ["By Löwdin's projections in our DFT code, Pt's d orbitals hold 9.06 electrons, and dxy + dx²−y² − (dxz + dyz)/2 − dz² is −0.11, with z along the axis of Vzz. These counts move charge from anions to cations, so they compare only between sites with like neighbours, and to about 0.03 electron. A positive imbalance makes Vzz more positive, but uneven p orbitals, which aren't counted, often outweigh it.", "The gradient at Pd1, Pd2, Pd3, Pd4 and Pt is what is left of large parts that cancel. In our repeats of gradients over 0.3 × 10²¹ V/m² that passed our other checks, our DFT code's and VASP's sizes differed by over a quarter at 3 of 36 sites of Pd.", "At Sc, Pd1, Pd2, Pd3 and Pd4, a coarser mesh of k-points may change the gradient by up to a quarter, or by 0.04 × 10²¹ V/m² where it is small."]}, "run_times": {"this_property": ["Our DFT code, r²SCAN single point with electric field gradients (12 atoms, 1,014 k-points): 58 s on 4 vCPUs (Intel Xeon).", "Our DFT code, r²SCAN single point with electric field gradients on a coarser k-mesh as a check (12 atoms, 486 k-points): 21 s on 4 vCPUs (Intel Xeon).", "Our DFT code, r²SCAN single point (12 atoms, 486 k-points): 58 s on 4 vCPUs (Intel Xeon).", "Together these used 9.1 vCPU-minutes."]}}